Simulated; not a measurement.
{"formula": "Mg2PdAu6", "space_group": "C2/m", "property": "electric field gradients and quadrupole couplings", "method": {"name": "r²SCAN", "program": "our DFT code", "known_error": "These runs use's own PAW data, which differ from the ground state's."}, "notes": ["The gradients are for atoms at rest. Vzz is the tensor's principal value of largest size. A coupling is the size of eQVzz/h, for the isotope's tabulated quadrupole moment Q (Stone, IAEA, INDC(NDS)-0833, 2021). A site's number counts its element's sites in the structure's order.", "Spin–orbit coupling is left out, which can move the gradients at and beside Au. In our tests it moved some heavy elements' by next to nothing, and Bi's in Bi₂Se₃ by over half."], "caution": "Some of these results are doubtful; see the notes after them.", "structure": {"cell": {"a": 12.496, "b": 3.94, "c": 6.569, "beta": 108.63}, "sites": [["Mg", "4i", 0.4434, 0, 0.6845], ["Pd", "2a", 0, 0, 0], ["Au", "4i", 0.1039, 0, 0.6629], ["Au", "4i", 0.2191, 0, 0.3353], ["Au", "4i", 0.3353, 0, 0.9992]], "relaxed_in": "r²SCAN", "starting_structure": "a calculated one from the Alexandria database"}, "values": {"sites": {"Mg": {"Vzz_1e21_V_per_m2": -0.3, "asymmetry": 0.62, "isotope": "25Mg", "quadrupole_coupling_size_MHz": 1.42, "highest_NQR_line_MHz": 0.4}, "Pd": {"Vzz_1e21_V_per_m2": -5.37, "asymmetry": 0.41, "isotope": "105Pd", "quadrupole_coupling_size_MHz": 85.7, "highest_NQR_line_MHz": 24.9}, "Au1": {"Vzz_1e21_V_per_m2": 11.6, "asymmetry": 0.46, "Vzz_axis": "along b", "isotope": "197Au", "quadrupole_coupling_size_MHz": 153, "highest_NQR_line_MHz": 79.2}, "Au2": {"Vzz_1e21_V_per_m2": -8.07, "asymmetry": 0.6, "Vzz_axis": "at 90° to its shortest bond (to Mg)", "isotope": "197Au", "quadrupole_coupling_size_MHz": 107, "highest_NQR_line_MHz": 56.5}, "Au3": {"Vzz_1e21_V_per_m2": 5.05, "asymmetry": 0.97, "Vzz_axis": "at 45° to its shortest bond (to Mg)", "isotope": "197Au", "quadrupole_coupling_size_MHz": 66.8, "highest_NQR_line_MHz": 38.2}}}, "ground_state": {"method": "r²SCAN", "program": "our DFT code", "energy_above_hull_meV_per_atom": 29, "magnetic_order": "none"}, "notes_on_the_results": {"notes": ["By Löwdin's projections in our DFT code, Au1's d orbitals hold 9.80 electrons, and dxy + dx²−y² − (dxz + dyz)/2 − dz² is −0.01, with z along the axis of Vzz; Au2's d orbitals hold 9.80 electrons, and dxy + dx²−y² − (dxz + dyz)/2 − dz² is +0.01, with z along the axis of Vzz; Au3's d orbitals hold 9.77 electrons, and dxy + dx²−y² − (dxz + dyz)/2 − dz² is 0.00, with z along the axis of Vzz. These counts move charge from anions to cations, so they compare only between sites with like neighbours, and to about 0.03 electron. A positive imbalance makes Vzz more positive, but uneven p orbitals, which aren't counted, often outweigh it.", "The gradient at Pd is what is left of large parts that cancel. In our repeats of gradients over 0.3 × 10²¹ V/m² that passed our other checks, our DFT code's and VASP's sizes differed by over a quarter at 3 of 36 sites of Pd.", "The gradient at Au1, Au2 and Au3 is less sure than the known error says. Those of linear gold(I) were 11 to 38% too small, and those of square-planar gold(III) up to 1.9 mm/s off, most of all where the measured one is near zero.", "At Mg and Pd, a coarser mesh of k-points may change the gradient by up to a quarter, or by 0.04 × 10²¹ V/m² where it is small.", "Where the asymmetry is near 1, Vzz's sign and axis say little."]}, "run_times": {"this_property": ["Our DFT code, r²SCAN single point with electric field gradients (9 atoms, 3,087 k-points): 52 s on 16 vCPUs (Intel Xeon).", "Our DFT code, r²SCAN single point with electric field gradients on a coarser k-mesh as a check (9 atoms, 1,280 k-points): 2.7 min on 4 vCPUs (Intel Xeon).", "Our DFT code, r²SCAN single point (9 atoms, 640 k-points): 18 s on 16 vCPUs (AMD EPYC).", "Together these used 30 vCPU-minutes."]}}